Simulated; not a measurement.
{"formula": "TlAsS2", "space_group": "P2_1/c", "property": "relaxed structure and ground state", "method": {"name": "B3LYP", "program": "dft", "in_general": "The crystal is relaxed with density functional theory in a plane-wave PAW code, using B3LYP, a hybrid functional that was fitted to molecules, with a fifth of exact exchange, with spin. DFT starts from a learned potential's guess (PET-MAD or PET-OMat) where that lies near the starting structure, and from the starting structure too where the guess goes far. A few collinear magnetic orders are tried wherever a moment survives, and the relaxation keeps the starting symmetry unless such an order lowers it. All this is at 0 K, for perfectly ordered crystals, without zero-point energy, spin–orbit coupling, a Hubbard U or long-range dispersion forces. Here r²SCAN relaxes each crystal first and searches its magnetic orders. B3LYP then relaxes it again on a coarser k-mesh, and its energy is corrected to the usual mesh by the change that r²SCAN shows between the two. In HSE06, where we tested it, that leaves an error of about 2 meV per atom in an insulator, and up to 20 in a metal. Where both functionals give a crystal no moments and a gap of over 0.15 eV, and r²SCAN shows that the coarser mesh displaces its structure, that is corrected in the same way.", "caveats": ["Spin–orbit coupling, which is left out, may narrow this gap. In our tests on 202 insulators with thallium, pooled over methods from PBE and r²SCAN to hybrids and G₀W₀, it took 0.15 eV off the gap in the median, and up to 1.0."]}, "structure": {"cell": {"a": 6.573, "b": 11.941, "c": 14.344, "beta": 107.35}, "sites": [["Tl", "4e", 0.1325, 0.1687, 0.0709], ["Tl", "4e", 0.2559, 0.5645, 0.8657], ["As", "4e", 0.24, 0.6555, 0.2102], ["As", "4e", 0.4817, 0.1016, 0.8531], ["S", "4e", 0.1845, 0.571, 0.646], ["S", "4e", 0.2896, 0.0376, 0.6962], ["S", "4e", 0.3032, 0.6821, 0.368], ["S", "4e", 0.4385, 0.2092, 0.317]], "relaxed_in": "B3LYP", "starting_structure": "a measured one from the Crystallography Open Database", "before_relaxation": {"space_group": "P2_1/c", "cell": {"a": 6.114, "b": 11.313, "c": 12.296, "beta": 104.21}, "sites": [["Tl", "4e", 0.1628, 0.1879, 0.0523], ["Tl", "4e", 0.2644, 0.5557, 0.8989], ["As", "4e", 0.227, 0.6649, 0.1948], ["As", "4e", 0.466, 0.0863, 0.8647], ["S", "4e", 0.188, 0.557, 0.651], ["S", "4e", 0.271, 0.039, 0.683], ["S", "4e", 0.285, 0.689, 0.378], ["S", "4e", 0.425, 0.212, 0.333]]}}, "values": {"volume_Å3_per_atom": 33.58, "density_g_per_cm3": 4.25, "formation_energy_eV_per_atom": -0.342, "band_gap_eV": 2.99, "least_direct_gap_eV": 2.99, "magnetic_order": "none"}, "measured": ["Measured at an unlisted temperature: a = 6.114 Å, b = 11.313 Å, c = 12.296 Å and β = 104.21° (Balić-Žunić et al., Neues Jahrbuch für Mineralogie, Abhandlungen 168, 213, 1995; COD 9011731). The relaxed volume is 30.3% larger. In the measured cell, the relaxed fractional coordinates put the farthest atom 0.41 Å from its measured place. One Tl atom's nearest Tl in the measured crystal lies at 3.54 Å, and in the relaxed one those two lie 4.49 Å apart. Either the calculation or the measurement may be at fault, since published coordinates are often much less sure than the cell."], "notes_on_the_results": {"notes": ["Relaxed TlAsS₂: space group P2_1/c, 32 atoms in the primitive cell, 33.58 Å³ per atom, 4.25 g/cm³", "Neighbours: Tl1 has 5 S at 3.04 to 3.55 Å [1 more S at 3.94 Å]. Tl2 has 5 S at 3.04 to 3.62 Å. As1 and As2 have 3 S at 2.20 to 2.36 Å [AsS₃ trigonal pyramid]. S1 and S3 have 1 As at 2.20 to 2.22 Å and 3 Tl at 3.04 to 3.55 Å. S2 and S4 have 2 As at 2.32 to 2.36 Å (104 to 107° apart) and 2 Tl at 3.37 to 3.62 Å. The shortest Tl–As distance is 4.00 Å.", "DFT ends in this structure both from the starting structure and from a learned potential's guess. Those two relaxations were in r²SCAN, from whose result B3LYP went on.", "Formation energy: −0.342 eV per atom, from hcp Tl (space group P6_3/mmc), grey As (space group R-3m) and orthorhombic S₈ (space group Fddd).", "Magnetism: no moments.", "r²SCAN had relaxed the crystal to 27.13 Å³ per atom.", "Band gap (B3LYP): 2.99 eV, direct, at the zone-boundary point k = (0.5, 0, 0). Spin–orbit coupling, which is left out, may narrow this gap. In our tests on 202 insulators with thallium, pooled over methods from PBE and r²SCAN to hybrids and G₀W₀, it took 0.15 eV off the gap in the median, and up to 1.0. On this structure r²SCAN's gap is 2.11 eV, and direct. Here k is in the reciprocal axes of the conventional cell."]}, "run_times": {"this_calculation": ["The learned potential PET-MAD, first guess at the structure, which DFT may not use (32 atoms): 12 s on 4 vCPUs (Intel Xeon).", "r²SCAN single point, 3 runs (32 atoms): from 21 s (40 k-points) to 34 s (12 k-points, spin-polarised) on 16 vCPUs (Intel Xeon), summing to 78 s.", "r²SCAN single point (32 atoms, 6 k-points): 24 s on 4 vCPUs (Intel Xeon).", "r²SCAN relaxation, 4 runs (32 atoms): from 20 s (8 k-points, 6 steps) to 43 s (12 k-points, 9 steps) on 16 vCPUs (Intel Xeon), summing to 2.0 min.", "B3LYP relaxation, 2 runs (32 atoms, 6 k-points): 51 s (2 steps) and 3.9 min (12 steps) on 32 vCPUs (AMD EPYC).", "r²SCAN single point with band energies, 2 runs (32 atoms, 12 k-points): 15 s (bands at 11 k-points) and 32 s (bands at 38 k-points) on 16 vCPUs (Intel Xeon).", "B3LYP single point with band energies (32 atoms, 6 k-points, bands at 1 k-point): 34 s on 32 vCPUs (AMD EPYC).", "Together these used 4.0 vCPU-hours."]}}